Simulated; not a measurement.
{"formula": "MgGeF6·6H2O", "space_group": "P2_1/c", "property": "electric field gradients and quadrupole couplings", "method": {"name": "r²SCAN+rVV10", "program": "dft", "known_error": "In our tests on 74 crystals, 83 quadrupole couplings of various elements lay typically 10% from the measured ones, and within 25% four times in five, though small ones can be far off."}, "notes": ["The gradients are for atoms at rest. Vzz is the tensor's principal value of largest size. A coupling is the size of eQVzz/h, for the isotope's tabulated quadrupole moment Q (Stone, IAEA, INDC(NDS)-0833, 2021). A site's number counts its element's sites in the structure's order.", "Our tests had no ²H. Where water or a CH₃, NH₃ or NH₄ group turns, a measured coupling is an average, and can be far smaller.", "The remaining notes are on the crystal's structure and ground state.", "In a crystal of molecules, the gap in r²SCAN+rVV10 was typically 35 to 45% narrower than by G₀W₀ in our tests."], "caution": "Some of these results are doubtful; see the notes after them.", "structure": {"cell": {"a": 6.423, "b": 9.378, "c": 8.456, "beta": 98.89}, "sites": [["Mg", "2a", 0, 0, 0], ["Ge", "2d", 0.5, 0, 0.5], ["O", "4e", 0.0565, 0.0484, 0.7756], ["O", "4e", 0.164, 0.1769, 0.0908], ["O", "4e", 0.2765, 0.6158, 0.5329], ["H", "4e", 0.0442, 0.5738, 0.8178], ["H", "4e", 0.1929, 0.0386, 0.7411], ["H", "4e", 0.2699, 0.7183, 0.5158], ["H", "4e", 0.2364, 0.1797, 0.2003], ["H", "4e", 0.2449, 0.235, 0.0271], ["H", "4e", 0.3839, 0.5996, 0.6252], ["F", "4e", 0.2539, 0.5958, 0.9765], ["F", "4e", 0.3682, 0.1539, 0.4027], ["F", "4e", 0.4489, 0.066, 0.6905]], "relaxed_in": "r²SCAN+rVV10", "starting_structure": "a calculated one from the Materials Project"}, "values": {"sites": {"Mg": {"Vzz_1e21_V_per_m2": 0.141, "asymmetry": 0.46, "Vzz_axis": "at 80° to its shortest bond (to O)", "isotope": "25Mg", "quadrupole_coupling_size_MHz": 0.68, "highest_NQR_line_MHz": 0.196}, "Ge": {"Vzz_1e21_V_per_m2": -0.32, "asymmetry": 0.97, "isotope": "73Ge", "quadrupole_coupling_size_MHz": 1.5, "highest_NQR_line_MHz": 0.229}, "O1": {"Vzz_1e21_V_per_m2": -15.0, "asymmetry": 0.72, "isotope": "17O", "quadrupole_coupling_size_MHz": 9.27, "highest_NQR_line_MHz": 2.57}, "O2": {"Vzz_1e21_V_per_m2": -14.5, "asymmetry": 0.76, "isotope": "17O", "quadrupole_coupling_size_MHz": 8.95, "highest_NQR_line_MHz": 2.46}, "O3": {"Vzz_1e21_V_per_m2": -14.2, "asymmetry": 0.77, "isotope": "17O", "quadrupole_coupling_size_MHz": 8.82, "highest_NQR_line_MHz": 2.42}, "H1": {"Vzz_1e21_V_per_m2": 3.83, "asymmetry": 0.14, "isotope": "2H", "quadrupole_coupling_size_MHz": 0.265, "highest_NQR_line_MHz": 0.208}, "H2": {"Vzz_1e21_V_per_m2": 3.86, "asymmetry": 0.13, "isotope": "2H", "quadrupole_coupling_size_MHz": 0.267, "highest_NQR_line_MHz": 0.209}, "H3": {"Vzz_1e21_V_per_m2": 3.79, "asymmetry": 0.13, "isotope": "2H", "quadrupole_coupling_size_MHz": 0.262, "highest_NQR_line_MHz": 0.205}, "H4": {"Vzz_1e21_V_per_m2": 3.87, "asymmetry": 0.12, "isotope": "2H", "quadrupole_coupling_size_MHz": 0.267, "highest_NQR_line_MHz": 0.209}, "H5": {"Vzz_1e21_V_per_m2": 3.78, "asymmetry": 0.13, "isotope": "2H", "quadrupole_coupling_size_MHz": 0.261, "highest_NQR_line_MHz": 0.204}, "H6": {"Vzz_1e21_V_per_m2": 3.85, "asymmetry": 0.12, "isotope": "2H", "quadrupole_coupling_size_MHz": 0.266, "highest_NQR_line_MHz": 0.208}, "F1": {"Vzz_1e21_V_per_m2": 13.1, "asymmetry": 0.18}, "F2": {"Vzz_1e21_V_per_m2": 13.2, "asymmetry": 0.21}, "F3": {"Vzz_1e21_V_per_m2": 13.3, "asymmetry": 0.2}}}, "ground_state": {"method": "r²SCAN+rVV10", "program": "dft", "energy_above_hull_meV_per_atom": 6, "magnetic_order": "none"}, "notes_on_the_results": {"notes": ["Where the asymmetry is near 1, Vzz's sign and axis say little."]}, "run_times": {"this_property": ["r²SCAN+rVV10 single point with electric field gradients (52 atoms, 84 k-points): 33 s on 16 vCPUs (Intel Xeon)."]}}